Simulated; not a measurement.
{"formula": "Rb2KTiOF5", "space_group": "I4mm", "property": "band gap", "method": {"name": "HSE06, without phonons or spin–orbit coupling, but for the values that name the coupling", "program": "dft"}, "structure": {"cell": {"a": 6.26, "c": 8.93}, "sites": [["Rb", "4b", 0, 0.5, 0], ["K", "2a", 0, 0, 0.2435], ["Ti", "2a", 0, 0, 0.7596], ["O", "2a", 0, 0, 0.9499], ["F", "2a", 0, 0, 0.5243], ["F", "8c", 0.2169, 0.2169, 0.7342]], "relaxed_in": "r²SCAN", "starting_structure": "a calculated one from the Open Quantum Materials Database"}, "values": {"band_gap_eV": 6.19, "gap_type": "direct", "valence_top_at": "Γ", "conduction_bottom_at": "Γ", "least_direct_gap_eV": 6.19, "band_gap_with_spin_orbit_eV": 6.18}, "ground_state": {"method": "r²SCAN", "program": "dft", "energy_above_hull_meV_per_atom": 0, "band_gap_eV": 4.67, "magnetic_order": "none"}, "notes_on_the_results": {"notes": ["The gap with spin–orbit coupling is HSE06's, less the 0.01 eV that the coupling takes from the gap in r²SCAN on this structure."], "on_the_method": {"known_error": "In our tests on 35 oxides of early transition metals to which it gave over 4 eV, HSE06's gap was always wider than the measured one, mostly an edge of absorption, by 1.0 eV on average."}}, "run_times": {"this_property": ["HSE06 single point with band energies (10 atoms, 3×3×3 k-mesh, bands at 4 k-points): 10 s on 16 vCPUs (Intel Xeon).", "r²SCAN+SOC single point with band energies (10 atoms, 75 k-points, with a search for the band edges over many further k-points): 30 s on 16 vCPUs (Intel Xeon).", "Together these used 11 vCPU-minutes.", "Of these, the runs added for a study of the band edges with spin–orbit coupling (methods run: r²SCAN+SOC) used 8.0 vCPU-minutes.", "A calculation may also rest on runs that weren't added for it."]}}